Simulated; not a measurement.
{"material": "amorphous Ti₀.₉Sc₀.₁O₁.₉₅ on monolayer MoTe₂", "family": "amorphous insulators on monolayer channels", "design": {"channel": "MoTe2", "host": "Ti", "guest": "Sc", "share": 0.1, "nitrogen": 0}, "what": "one periodic stack of amorphous Ti₀.₉Sc₀.₁O₁.₉₅ and monolayer MoTe₂, with two interfaces", "formula": "Mo12Sc4Ti40H8O90Te24", "method": "A stack is periodic, with one perfect trigonal prismatic sheet of 12 formula units between the two faces of a film of the insulator. The film was melted and quenched alone by the learned potential PET-MAD, with every mass set to 25 u, and four hydrogens on each face, which extra anions balance (two H₂O in an oxide). Restraints kept it within 21 Å, the anions apart, and each hydrogen on an anion near its face. That potential, with D3's dispersion, laid the sheet on the film and set the stack's height. Then r²SCAN+rVV10 relaxed its atoms for up to about eight steps at Γ, and r²SCAN at one other k-point lined up the sheet and the film's middle by the potentials at their atoms. The insulator's edges are medians over 6 cells of the glass alone, which PET-MAD quenched and r²SCAN relaxed. They are from PBE0 with 1/ε∞ of exact exchange, in one snapshot of PET-MAD's zero-point and 300 K vibrations. The sheet is cut from the 2H crystal, as r²SCAN+rVV10 relaxes that. Its edges are the free sheet's in HSE06, each moved as spin–orbit coupling moves r²SCAN's. The code is our DFT code, but for the crystal, the spin–orbit shifts and the glass's ε∞, which are VASP's.", "check_against_measurements": {"summary": "This method failed its check, against 20 barriers for holes by photoemission on MoS₂ and WS₂ of one or more layers. A change of insulator was 1.31 eV off (root mean square), where 0.5 was allowed and predicting no change gives 1.28. The values were 1.0 eV off, and the worst, one each of TiO₂ and ZnO, 2.5 eV. Three changes of channel on silica were 0.95 eV off, against 0.57. Six conduction edges by internal photoemission were from 0.4 eV too low to 1.4 eV too high. These figures are from before hydrogen was tethered to the anions in the melt. The channel's gap, which the barrier for electrons subtracts, is unchecked, as are the density, the permittivity and the bonds.", "properties": {}}, "caveats": ["The barriers rest on the dipoles of the film's faces, which the potential and the assumed amount of hydrogen set, and the standard errors leave that out. The potential feels no long-range field, and nothing keeps a film unpolarised. So a stack's barriers are for the film's middle, between faces whose own can differ by 2 eV. An insulator that is grown on a sheet may meet it quite differently, and its screening of the sheet's gap isn't included.", "A stack has a gap if r²SCAN gives it over 0.3 eV at its one k-point. The others are averaged in, and the mean is unsound if they are the majority.", "By our own rule, a cell is partly crystallised if its cations' strongest Bragg peak is over half a perfect crystal's. Glassy ones have 0.15 to 0.4 of it, and some lie between.", "The hybrid's gaps of these glasses can miss those of real films by about 2 eV either way. Silica's is 9.9 eV against a measured 8.9 (Afanas'ev and Stesmans, 2000).", "The quick quench leaves defects in some films, such as molecules of water, or silicon with under four anions."], "this_stack": {"electron_barrier_ev": -0.013, "hole_barrier_ev": 3.409, "r2scan_gap_at_one_k_point_ev": 0.584}, "mean_of_all_stacks": {"electron_barrier_ev": -0.042, "hole_barrier_ev": 3.437, "percent_with_a_gap": 100.0}, "partly_crystallised": false, "strongest_bragg_peak_of_the_cations": 0.204, "closest_pair_across_without_hydrogen": {"atoms": "Te–Ti", "angstrom": 3.04}, "hydrogens_on_no_anion": 0, "quench_ps": 14.4, "structure_from_learned_potential": {"lattice_angstrom": [[12.271, 0.0, 0.0], [-6.135, 10.627, 0.0], [0.0, 0.0, 24.108]], "sites_fractional": [["Mo", 0.1709, 0.6944, 0.0675], ["Te", 0.8373, 0.3621, 0.991], ["Te", 0.8366, 0.3658, 0.1388], ["Mo", 0.3381, 0.029, 0.0681], ["Te", 0.006, 0.6968, 0.9921], ["Te", 0.0027, 0.6933, 0.141], ["Mo", 0.1709, 0.1959, 0.0676], ["Te", 0.8377, 0.8612, 0.9927], ["Te", 0.8371, 0.8629, 0.141], ["Mo", 0.336, 0.5286, 0.0683], ["Te", 0.0056, 0.196, 0.9919], ["Te", 0.0043, 0.1965, 0.1414], ["Mo", 0.5038, 0.862, 0.0679], ["Te", 0.1712, 0.5285, 0.9924], ["Te", 0.168, 0.5268, 0.1427], ["Mo", 0.5043, 0.3625, 0.0676], ["Te", 0.1714, 0.0284, 0.9936], ["Te", 0.1702, 0.0285, 0.1421], ["Mo", 0.6701, 0.6948, 0.067], ["Te", 0.3378, 0.364, 0.9939], ["Te", 0.3374, 0.3619, 0.1424], ["Mo", 0.8393, 0.03, 0.0664], ["Te", 0.5024, 0.6947, 0.9935], ["Te", 0.504, 0.6945, 0.1419], ["Mo", 0.6702, 0.1969, 0.0659], ["Te", 0.3378, 0.862, 0.9936], ["Te", 0.3368, 0.8613, 0.1427], ["Mo", 0.8365, 0.5301, 0.065], ["Te", 0.5021, 0.1955, 0.9922], ["Te", 0.5054, 0.1963, 0.1421], ["Mo", 0.004, 0.8617, 0.0675], ["Te", 0.6683, 0.5281, 0.9916], ["Te", 0.672, 0.5294, 0.1415], ["Mo", 0.0041, 0.3624, 0.0664], ["Te", 0.6703, 0.028, 0.9926], ["Te", 0.6735, 0.0321, 0.1403], ["O", 0.2374, 0.4755, 0.5213], ["Ti", 0.527, 0.8574, 0.439], ["O", 0.896, 0.9798, 0.593], ["O", 0.6053, 0.4107, 0.5867], ["O", 0.2642, 0.5928, 0.6278], ["O", 0.837, 0.895, 0.7016], ["O", 0.2627, 0.0206, 0.408], ["O", 0.9517, 0.1998, 0.4381], ["Ti", 0.7207, 0.488, 0.6411], ["O", 0.4849, 0.7041, 0.6844], ["Ti", 0.2982, 0.1101, 0.5871], ["O", 0.5058, 0.119, 0.3872], ["O", 0.7182, 0.4431, 0.4886], ["O", 0.6054, 0.9697, 0.3766], ["O", 0.4125, 0.5191, 0.3989], ["Ti", 0.7771, 0.3912, 0.4224], ["Ti", 0.2345, 0.167, 0.4358], ["Ti", 0.3297, 0.3347, 0.8275], ["O", 0.8276, 0.4352, 0.6271], ["O", 0.3932, 0.0234, 0.6078], ["O", 0.0181, 0.3649, 0.824], ["O", 0.0078, 0.4117, 0.7196], ["O", 0.0635, 0.1422, 0.6815], ["O", 0.4763, 0.9707, 0.4949], ["O", 0.6664, 0.8, 0.6047], ["O", 0.3606, 0.8903, 0.3121], ["O", 0.8948, 0.1786, 0.6413], ["O", 0.0106, 0.8531, 0.6507], ["O", 0.8266, 0.1762, 0.3388], ["O", 0.2181, 0.2774, 0.485], ["Ti", 0.7708, 0.8069, 0.4121], ["Ti", 0.1086, 0.5323, 0.6657], ["Sc", 0.172, 0.4644, 0.777], ["O", 0.0596, 0.6451, 0.6551], ["O", 0.8691, 0.137, 0.7594], ["Ti", 0.912, 0.4251, 0.5639], ["O", 0.953, 0.8116, 0.2566], ["O", 0.0565, 0.9688, 0.3418], ["Ti", 0.2166, 0.368, 0.3523], ["O", 0.4069, 0.2358, 0.4515], ["Ti", 0.8724, 0.061, 0.6983], ["O", 0.8584, 0.5995, 0.315], ["O", 0.221, 0.2283, 0.3714], ["Ti", 0.9606, 0.3569, 0.307], ["O", 0.6212, 0.1777, 0.6582], ["O", 0.6761, 0.6077, 0.4221], ["O", 0.6881, 0.9933, 0.6759], ["O", 0.7702, 0.7566, 0.337], ["Ti", 0.4581, 0.1059, 0.682], ["Ti", 0.3787, 0.541, 0.662], ["Ti", 0.5096, 0.0157, 0.335], ["O", 0.2279, 0.4177, 0.7028], ["O", 0.8365, 0.97, 0.3861], ["Sc", 0.8428, 0.6564, 0.4851], ["Ti", 0.0999, 0.9166, 0.5171], ["O", 0.8973, 0.4052, 0.3687], ["Ti", 0.5671, 0.8445, 0.6401], ["O", 0.5531, 0.1977, 0.5079], ["O", 0.6027, 0.0779, 0.2715], ["O", 0.1674, 0.838, 0.5771], ["O", 0.7763, 0.2478, 0.5571], ["O", 0.6777, 0.4078, 0.376], ["Ti", 0.0402, 0.1503, 0.5953], ["O", 0.7664, 0.3197, 0.786], ["Ti", 0.7323, 0.1409, 0.6247], ["Ti", 0.2718, 0.7462, 0.3569], ["O", 0.2881, 0.4521, 0.8297], ["O", 0.34, 0.6611, 0.3305], ["O", 0.4295, 0.4215, 0.6849], ["Ti", 0.091, 0.891, 0.3936], ["Ti", 0.5066, 0.3703, 0.7387], ["O", 0.4267, 0.9575, 0.7146], ["Ti", 0.0842, 0.6306, 0.4746], ["Ti", 0.4136, 0.0884, 0.4499], ["O", 0.1033, 0.7934, 0.468], ["O", 0.6588, 0.0151, 0.5726], ["O", 0.915, 0.794, 0.4235], ["Ti", 0.9015, 0.3031, 0.7725], ["O", 0.2135, 0.6255, 0.7371], ["O", 0.1572, 0.4116, 0.4121], ["Ti", 0.9866, 0.5906, 0.3504], ["O", 0.2766, 0.2535, 0.7602], ["O", 0.1365, 0.6196, 0.4065], ["Sc", 0.8918, 0.9251, 0.3086], ["Ti", 0.7651, 0.1134, 0.2698], ["O", 0.4167, 0.5392, 0.5884], ["O", 0.4969, 0.4074, 0.8111], ["Ti", 0.0805, 0.3412, 0.4765], ["Ti", 0.8039, 0.1027, 0.4095], ["O", 0.8717, 0.273, 0.2441], ["O", 0.3735, 0.8216, 0.416], ["Ti", 0.4549, 0.5941, 0.3282], ["O", 0.6666, 0.4565, 0.7133], ["O", 0.2937, 0.0144, 0.5164], ["Ti", 0.3207, 0.3809, 0.5448], ["O", 0.4865, 0.2131, 0.7387], ["O", 0.9575, 0.5973, 0.5421], ["Ti", 0.3304, 0.6342, 0.5519], ["O", 0.6967, 0.9913, 0.4723], ["O", 0.0333, 0.4314, 0.6032], ["O", 0.0464, 0.531, 0.295], ["Ti", 0.8594, 0.8335, 0.6379], ["O", 0.7314, 0.7747, 0.49], ["O", 0.5821, 0.7553, 0.403], ["Ti", 0.5545, 0.3562, 0.5171], ["O", 0.9448, 0.8017, 0.5446], ["Ti", 0.5255, 0.6068, 0.4538], ["O", 0.2396, 0.7031, 0.5211], ["O", 0.1094, 0.7703, 0.3492], ["O", 0.0787, 0.3119, 0.3091], ["Sc", 0.7484, 0.9136, 0.5391], ["O", 0.3338, 0.4591, 0.2966], ["O", 0.3169, 0.1548, 0.6613], ["O", 0.5496, 0.7582, 0.2777], ["O", 0.4281, 0.8185, 0.5913], ["O", 0.01, 0.2187, 0.54], ["O", 0.1325, 0.0578, 0.5714], ["O", 0.487, 0.4683, 0.5005], ["O", 0.2603, 0.2137, 0.8823], ["O", 0.0024, 0.4389, 0.4917], ["O", 0.7389, 0.2158, 0.444], ["O", 0.5765, 0.5458, 0.3083], ["O", 0.9116, 0.5722, 0.43], ["O", 0.3835, 0.2633, 0.5559], ["O", 0.7957, 0.9847, 0.2618], ["Ti", 0.3436, 0.8937, 0.5551], ["O", 0.8086, 0.6572, 0.6264], ["O", 0.2161, 0.2949, 0.6069], ["Ti", 0.0127, 0.7292, 0.6073], ["O", 0.0889, 0.0124, 0.4606], ["O", 0.4701, 0.7077, 0.4952], ["Ti", 0.2328, 0.259, 0.6878], ["Ti", 0.6545, 0.125, 0.5078], ["Ti", 0.7061, 0.5695, 0.3482], ["H", 0.4982, 0.7976, 0.279], ["H", 0.6376, 0.8254, 0.2755], ["H", 0.9112, 0.7264, 0.2745], ["H", 0.0395, 0.8465, 0.2687], ["H", 0.1738, 0.1827, 0.8925], ["H", 0.2799, 0.7109, 0.7315], ["H", 0.7246, 0.352, 0.7628], ["H", 0.4675, 0.9671, 0.7499]]}, "structure_after_r2scan": {"lattice_angstrom": [[12.271, 0.0, 0.0], [-6.135, 10.627, 0.0], [0.0, 0.0, 24.108]], "sites_fractional": [["Mo", 0.2389, 0.759, 0.0677], ["Te", 0.905, 0.4269, 0.9929], ["Te", 0.9061, 0.4305, 0.1422], ["Mo", 0.4069, 0.0924, 0.0692], ["Te", 0.0728, 0.7604, 0.993], ["Te", 0.073, 0.7585, 0.1423], ["Mo", 0.2388, 0.2592, 0.0688], ["Te", 0.9068, 0.9269, 0.9932], ["Te", 0.9056, 0.9269, 0.1419], ["Mo", 0.4043, 0.5915, 0.0679], ["Te", 0.0722, 0.2596, 0.9941], ["Te", 0.0718, 0.26, 0.1432], ["Mo", 0.5689, 0.9235, 0.0674], ["Te", 0.238, 0.5919, 0.9932], ["Te", 0.2382, 0.5921, 0.143], ["Mo", 0.5711, 0.4255, 0.0684], ["Te", 0.24, 0.0916, 0.995], ["Te", 0.2389, 0.0921, 0.1435], ["Mo", 0.7387, 0.7602, 0.0674], ["Te", 0.4047, 0.425, 0.9938], ["Te", 0.4051, 0.4261, 0.1434], ["Mo", 0.9064, 0.0931, 0.068], ["Te", 0.5706, 0.758, 0.9927], ["Te", 0.5715, 0.7584, 0.1414], ["Mo", 0.7387, 0.2626, 0.0683], ["Te", 0.4044, 0.9263, 0.9931], ["Te", 0.4043, 0.9236, 0.1433], ["Mo", 0.9056, 0.5944, 0.0672], ["Te", 0.5711, 0.2593, 0.9936], ["Te", 0.5726, 0.2608, 0.1439], ["Mo", 0.0723, 0.9254, 0.0685], ["Te", 0.7372, 0.5923, 0.9931], ["Te", 0.7386, 0.5936, 0.1422], ["Mo", 0.0711, 0.4263, 0.0681], ["Te", 0.7381, 0.0936, 0.994], ["Te", 0.7364, 0.0917, 0.1399], ["O", 0.2215, 0.466, 0.5195], ["Ti", 0.5112, 0.8445, 0.4387], ["O", 0.8745, 0.9585, 0.5906], ["O", 0.5835, 0.3955, 0.5847], ["O", 0.2488, 0.584, 0.6259], ["O", 0.8232, 0.8797, 0.7023], ["O", 0.2442, 0.0045, 0.4107], ["O", 0.9345, 0.1891, 0.4354], ["Ti", 0.6946, 0.4644, 0.6399], ["O", 0.4687, 0.6885, 0.6863], ["Ti", 0.283, 0.1029, 0.5947], ["O", 0.483, 0.0973, 0.3876], ["O", 0.6983, 0.4277, 0.4881], ["O", 0.5917, 0.9557, 0.3766], ["O", 0.4048, 0.5103, 0.4009], ["Ti", 0.759, 0.3752, 0.4227], ["Ti", 0.2176, 0.1524, 0.4369], ["Ti", 0.3171, 0.3282, 0.8228], ["O", 0.8042, 0.4158, 0.6243], ["O", 0.3684, 0.0101, 0.616], ["O", 0.0145, 0.356, 0.8254], ["O", 0.9926, 0.4039, 0.723], ["O", 0.0427, 0.122, 0.6798], ["O", 0.4584, 0.9544, 0.4945], ["O", 0.6415, 0.7833, 0.6062], ["O", 0.3398, 0.8672, 0.3095], ["O", 0.8884, 0.1647, 0.6386], ["O", 0.9912, 0.8346, 0.6513], ["O", 0.8074, 0.162, 0.337], ["O", 0.2009, 0.266, 0.4843], ["Ti", 0.755, 0.7932, 0.41], ["Ti", 0.0952, 0.5174, 0.6668], ["Sc", 0.1638, 0.4652, 0.7787], ["O", 0.0382, 0.625, 0.6565], ["O", 0.8597, 0.1281, 0.759], ["Ti", 0.8973, 0.4104, 0.5639], ["O", 0.9263, 0.7909, 0.2562], ["O", 0.0363, 0.953, 0.3431], ["Ti", 0.192, 0.344, 0.3494], ["O", 0.39, 0.2196, 0.453], ["Ti", 0.8602, 0.0461, 0.6992], ["O", 0.8413, 0.5837, 0.3166], ["O", 0.2031, 0.2085, 0.3713], ["Ti", 0.9424, 0.3427, 0.3071], ["O", 0.6195, 0.161, 0.6606], ["O", 0.6624, 0.5925, 0.4212], ["O", 0.6855, 0.9824, 0.6735], ["O", 0.7543, 0.7428, 0.337], ["Ti", 0.4602, 0.0577, 0.6822], ["Ti", 0.3624, 0.5281, 0.6622], ["Ti", 0.4874, 0.9924, 0.3358], ["O", 0.2021, 0.4117, 0.7], ["O", 0.8209, 0.9563, 0.3853], ["Sc", 0.8239, 0.642, 0.4854], ["Ti", 0.0848, 0.9037, 0.5202], ["O", 0.8799, 0.3913, 0.3696], ["Ti", 0.545, 0.8314, 0.6436], ["O", 0.5359, 0.1807, 0.5092], ["O", 0.5818, 0.0586, 0.2733], ["O", 0.1487, 0.8185, 0.5793], ["O", 0.7651, 0.2317, 0.5552], ["O", 0.6591, 0.3906, 0.3761], ["Ti", 0.0155, 0.132, 0.5938], ["O", 0.7557, 0.3054, 0.7915], ["Ti", 0.7269, 0.1262, 0.6222], ["Ti", 0.2532, 0.7283, 0.3561], ["O", 0.2999, 0.462, 0.8193], ["O", 0.3196, 0.6386, 0.3335], ["O", 0.4033, 0.4093, 0.6857], ["Ti", 0.0716, 0.8751, 0.3944], ["Ti", 0.4539, 0.3046, 0.7281], ["O", 0.4481, 0.9035, 0.7038], ["Ti", 0.0669, 0.6179, 0.4755], ["Ti", 0.3945, 0.069, 0.4512], ["O", 0.0866, 0.7797, 0.4697], ["O", 0.6413, 0.0007, 0.5717], ["O", 0.899, 0.7805, 0.4249], ["Ti", 0.8924, 0.2923, 0.7761], ["O", 0.2051, 0.6228, 0.7354], ["O", 0.1421, 0.3972, 0.4096], ["Ti", 0.9697, 0.5755, 0.3519], ["O", 0.2419, 0.2382, 0.7595], ["O", 0.121, 0.6059, 0.4086], ["Sc", 0.8754, 0.9105, 0.3056], ["Ti", 0.7451, 0.1017, 0.2657], ["O", 0.3992, 0.5267, 0.5871], ["O", 0.4715, 0.3567, 0.7988], ["Ti", 0.0636, 0.3265, 0.4741], ["Ti", 0.7859, 0.0879, 0.4064], ["O", 0.8516, 0.2701, 0.2456], ["O", 0.3592, 0.813, 0.4133], ["Ti", 0.4356, 0.5754, 0.3293], ["O", 0.6165, 0.3939, 0.7056], ["O", 0.2793, 0.9972, 0.5204], ["Ti", 0.3015, 0.3659, 0.5446], ["O", 0.4407, 0.1436, 0.7355], ["O", 0.9409, 0.5819, 0.543], ["Ti", 0.3176, 0.6191, 0.552], ["O", 0.6794, 0.9765, 0.4722], ["O", 0.0153, 0.4138, 0.6054], ["O", 0.0355, 0.5192, 0.2985], ["Ti", 0.8399, 0.8152, 0.6384], ["O", 0.7101, 0.7507, 0.4899], ["O", 0.5704, 0.7448, 0.4043], ["Ti", 0.5334, 0.3383, 0.5149], ["O", 0.9277, 0.7846, 0.5457], ["Ti", 0.5171, 0.5971, 0.4559], ["O", 0.2296, 0.698, 0.5207], ["O", 0.0911, 0.7555, 0.3515], ["O", 0.0552, 0.2876, 0.3068], ["Sc", 0.7203, 0.8882, 0.5395], ["O", 0.3151, 0.4376, 0.2981], ["O", 0.3014, 0.1739, 0.6632], ["O", 0.5283, 0.7414, 0.2798], ["O", 0.4126, 0.8093, 0.5922], ["O", 0.9919, 0.2008, 0.5367], ["O", 0.1175, 0.0408, 0.5757], ["O", 0.4691, 0.4531, 0.5002], ["O", 0.2404, 0.2274, 0.8821], ["O", 0.9881, 0.4257, 0.492], ["O", 0.7194, 0.1993, 0.4428], ["O", 0.5598, 0.5322, 0.3077], ["O", 0.8954, 0.5577, 0.4318], ["O", 0.3626, 0.2485, 0.5562], ["O", 0.7754, 0.9723, 0.263], ["Ti", 0.3194, 0.8704, 0.5532], ["O", 0.7857, 0.6376, 0.6297], ["O", 0.1913, 0.2842, 0.6046], ["Ti", 0.9927, 0.7096, 0.6088], ["O", 0.0739, 0.9998, 0.4641], ["O", 0.4594, 0.6992, 0.4964], ["Ti", 0.2046, 0.253, 0.687], ["Ti", 0.6384, 0.1088, 0.5072], ["Ti", 0.6871, 0.5513, 0.3477], ["H", 0.4748, 0.7772, 0.2731], ["H", 0.6156, 0.8083, 0.2745], ["H", 0.8895, 0.7066, 0.2747], ["H", 0.0161, 0.8221, 0.2571], ["H", 0.1713, 0.2281, 0.9012], ["H", 0.2824, 0.7013, 0.7282], ["H", 0.7071, 0.3308, 0.7689], ["H", 0.4798, 0.9027, 0.7404]]}, "definitions": "The barrier for holes is the channel's valence edge less the insulator's, and that for electrons is the insulator's conduction edge less the channel's. By our own rule, the glass's valence edge passes over one filled level for every 20 anions, which in oxides usually puts it 0.2 to 0.7 eV under the highest, and with nitrogen can put it further. Its conduction edge passes over up to as many empty levels that are spread over fewer than ten atoms.", "run_times": ["r²SCAN and HSE06 on the channel in our DFT code, 2 runs (3 to 12 atoms): 17 to 235 s each on 16 vCPUs (AMD EPYC, Intel Xeon).", "melt, quench and vibrations of the glass with PET-MAD, 6 runs (106 atoms): 1,578 to 1,669 s each on 4 vCPUs (AMD EPYC).", "r²SCAN relaxation of the glass in our DFT code, 6 runs (106 atoms): 140 to 824 s each on 16 vCPUs (AMD EPYC, Intel Xeon).", "levels of the glass in our DFT code, once with HSE06 and twice with dielectric-dependent PBE0, 6 runs (106 atoms): 296 to 1,146 s each on 16 vCPUs (AMD EPYC, Intel Xeon).", "melt and quench of the film with PET-MAD, 16 runs (142 atoms): 2,357 to 2,629 s each on 4 vCPUs (AMD EPYC).", "relaxation of the sheet on the film with PET-MAD and D3, 16 runs (178 atoms): 310 to 706 s each on 4 vCPUs (AMD EPYC, Intel Xeon).", "r²SCAN+rVV10 relaxation of the stack in our DFT code, 16 runs (178 atoms): 113 to 426 s each on 16 vCPUs (AMD EPYC, Intel Xeon)."]}